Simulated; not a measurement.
{"formula": "C11H19N3O3", "space_group": "P1", "property": "Bader charges", "method": {"name": "r²SCAN+rVV10, with Bader's analysis of the density", "program": "our DFT code", "known_error": "In our tests on over 100 crystals, our DFT code's and VASP's mean charges of an element differed by 0.01 e in the median, and by about 0.3 e at most, in perchlorates, where our DFT code's match a calculation with all the electrons."}, "notes": ["Sites are numbered by element in the order of the structure's list, and are given only where an element's atoms differ by 0.05 e or more.", "A Bader charge is not an oxidation state: in a salt it's usually smaller, and in an alloy it also counts how the atoms share the space.", "Our own script averages the atoms' charges, and gives any maximum of the density on a bond between two like atoms of a non-metal or metalloid to those atoms.", "The remaining notes are on the crystal's structure and ground state.", "In a crystal of molecules, the gap in r²SCAN+rVV10 was typically 35 to 45% narrower than by G₀W₀ in our tests."], "structure": {"cell": {"a": 5.569, "b": 7.221, "c": 8.06, "alpha": 107.35, "beta": 92.27, "gamma": 105.06}, "sites": [["C", "1a", 0, 0, 0], ["C", "1a", -0.0119, 0.9317, 0.6651], ["C", "1a", 0.1973, 0.4158, 0.2798], ["C", "1a", 0.284, 0.4611, 0.7656], ["C", "1a", 0.4495, 0.0241, 0.4042], ["C", "1a", 0.4649, 0.6663, 0.8499], ["C", "1a", 0.7282, 0.0971, 0.888], ["C", "1a", 0.7574, 0.2899, 0.3328], ["C", "1a", 0.8384, 0.9162, 0.8159], ["C", "1a", 0.8605, 0.5195, 0.1493], ["C", "1a", 0.9246, 0.3457, 0.1959], ["H", "1a", 0.0762, 0.8089, 0.6288], ["H", "1a", 0.1356, 0.0737, 0.7017], ["H", "1a", 0.1073, 0.4781, 0.7171], ["H", "1a", 0.2019, 0.0412, 0.9971], ["H", "1a", 0.2189, 0.5367, 0.4035], ["H", "1a", 0.255, 0.2933, 0.3066], ["H", "1a", 0.2463, 0.3857, 0.8644], ["H", "1a", 0.3194, 0.4729, 0.1927], ["H", "1a", 0.2612, 0.0407, 0.3855], ["H", "1a", 0.3558, 0.3684, 0.6577], ["H", "1a", 0.4308, 0.8631, 0.3743], ["H", "1a", 0.5289, 0.1036, 0.5404], ["H", "1a", 0.5911, 0.004, 0.1635], ["H", "1a", 0.6734, 0.4714, 0.0778], ["H", "1a", 0.6845, 0.6121, 0.6553], ["H", "1a", 0.8717, 0.6419, 0.2705], ["H", "1a", 0.8641, 0.9192, 0.5513], ["H", "1a", 0.946, 0.9051, 0.0832], ["H", "1a", 0.9962, 0.5751, 0.0687], ["O", "1a", 0.431, 0.7818, 0.9894], ["O", "1a", 0.5641, 0.1545, 0.8337], ["O", "1a", 0.7702, 0.4192, 0.4763], ["N", "1a", 0.6105, 0.1002, 0.2883], ["N", "1a", 0.6608, 0.718, 0.7646], ["N", "1a", 0.8923, 0.1728, 0.0382]], "relaxed_in": "r²SCAN+rVV10", "starting_structure": "a measured one from the Crystallography Open Database"}, "values": {"mean_charges_e": {"C": 0.54, "H": 0.09, "O": -1.27, "N": -1.3}, "charges_of_unlike_sites_e": {"C1": 0.29, "C2": -0.01, "C3": -0.02, "C4": -0.05, "C5": 0.33, "C6": 1.51, "C7": 1.55, "C8": 1.54, "C9": 0.41, "C10": -0.03, "C11": 0.4, "H1": 0.03, "H2": 0.06, "H3": 0.08, "H4": 0.08, "H5": 0.04, "H6": 0.02, "H7": 0.05, "H8": 0.03, "H9": 0.01, "H10": 0.05, "H11": 0.04, "H12": 0.1, "H13": 0.51, "H14": 0.04, "H15": 0.5, "H16": 0.03, "H17": 0.02, "H18": 0.04, "H19": 0.04, "N1": -1.34, "N2": -1.33, "N3": -1.24}, "mean_basin_volumes_Å3": {"C": 7.7, "H": 6.1, "O": 17.7, "N": 13.1}}, "ground_state": {"method": "r²SCAN+rVV10", "program": "our DFT code", "energy_above_hull_meV_per_atom": 133, "magnetic_order": "none"}, "notes_on_the_results": {"notes": ["The remaining notes are on the crystal's structure and ground state.", "Its volume ends 7% smaller than in the measured structure from which it began. The calculation leaves out thermal and zero-point expansion."]}, "run_times": {"this_property": ["Our DFT code, r²SCAN+rVV10 single point with Bader charges (36 atoms, 140 k-points): 37 s on 16 vCPUs (AMD EPYC)."]}}